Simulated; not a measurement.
{"material": "amorphous SiO₂/largely crystalline HfO₂ with an oxide layer of 75% Ga and 25% Sn", "family": "dipole layers between amorphous silica and largely crystalline hafnia", "design": {"dopant": "Ga", "codopant": "Sn", "share": 25}, "added_cations_1e14_per_cm2": {"Ga": 5.44, "Sn": 1.81}, "method": "Learned potentials made this structure. NEP89 quenched the two films, and PET-MAD relaxed them, and then, with every mass set to 25 u, melted the middle of the stack at 5000 K, held it at 3200 K for 4.5 ps, cooled it to 1400 K in 9 ps and then to 100 K, and relaxed it. r²SCAN at 500 eV (PAW, Γ point, dipole correction) then relaxed it for up to 12 steps, towards 0.12 eV/Å. Atoms tagged 0 stayed where the potentials put them, and those tagged 2 moved as one body. The undoped stacks' and crystalline oxides' values were calculated beforehand in the DFT code, with the same PAW files. A threshold shift is the vacuum step of a blank, which is the same stack with a layer of HfO₂, less this stack's.", "check_against_measurements": "This method missed its check: for six elements, differences between mean shifts were 0.32 V off, where 0.25 was allowed and predicting no change gives 0.44. That supports a large change's direction, and not its size. The other quantities are unchecked. No measured shift was compared for Ga. No measured shift was compared for Sn.", "limits": "There is no silicon channel, gate metal or fixed charge, and the layer was put at the interface by hand. The potentials have no explicit long-range electrostatics. PET-MAD's energies favour large dipoles more than r²SCAN's do, so it probably exaggerates differences between layers. The slab's free faces can set its gap. The melt's height is fixed by an assumed volume for each oxide, which the added thickness mostly repeats.", "note": "This is one small glass. Its step scatters from glass to glass by 0.6 to 1.2 V, depending on the layer, so only the mean of many is a prediction. A state's shares are as the DFT code divides it among the atoms, and another division would give other shares.", "zero_of_the_shifts": "The blank only adds HfO₂ to HfO₂, which should shift nothing, yet its vacuum step lies 0.26 ± 0.05 V from that of the stack with no layer, for an unknown cause. So the zero of these shifts is unsure by about that much, and those from the blank were mostly more negative than the measured ones.", "threshold_shift_of_all_cells_V": {"mean": 0.078, "standard_error": 0.067, "cells": 119, "mean_from_the_stack_with_no_layer": 0.344}, "r2SCAN": {"vacuum_step_hafnia_less_silica_eV": -0.456, "slab_gap_eV": 2.207, "highest_filled_state_shares": {"Si": 0.0, "O": 0.96, "Hf": 0.04, "Ga": 0.0, "Sn": 0.0}, "lowest_empty_state_shares": {"Si": 0.07, "O": 0.56, "Hf": 0.01, "Ga": 0.02, "Sn": 0.35}, "threshold_shift_V": -0.962, "largest_force_left_eV_per_angstrom": 0.092, "dopants": {"Ga": {"effective_coordination_number": 4.21, "oxygen_bond_angstrom": 1.893, "share_of_its_oxygens_on_Si": 0.44, "share_of_its_oxygens_on_Hf": 0.64}, "Sn": {"effective_coordination_number": 5.56, "oxygen_bond_angstrom": 2.072, "share_of_its_oxygens_on_Si": 0.67, "share_of_its_oxygens_on_Hf": 0.33}}, "Si_O_Si_bridges": 40, "oxygens_on_one_Si": 16, "O_O_bonds": 0}, "structure_from_the_learned_potentials": {"cell_angstrom": [10.5, 10.5, 29.0], "elements": "Si O O Si Si Si Si O O Si Si O Si O O O O O O Si O O Si O O O O Si O Si O Si O O O O O O Si O O O Si O Si O Si Si O Si O Si Si O O Si O O O O O O O Si O Si O O O O O O O O O Hf Hf Hf O O O Hf O Hf O Hf O Hf Hf Hf O O O Hf O O Hf Hf O O Hf Hf O O O Hf O O Hf O O Hf O O O O O Hf Hf O O Hf O O Hf O O Hf Hf O O O O O O O O O O O Hf O O O O Ga O O O O Ga Sn Ga O O O Ga O O O Ga Ga O Sn O", "tags": "000110000011010101110110011001011111011101001111100011011110010010101010121212222212222122112112112121211122111211212122112212222111211211211122111111111111111111111", "positions_angstrom": [[0.76, 0.581, 5.986], [4.452, 4.374, 8.152], [8.65, 3.185, 6.876], [5.667, 5.286, 14.019], [9.743, 6.502, 12.02], [4.683, 7.5, 6.686], [5.706, 1.906, 6.079], [0.191, 9.733, 6.693], [2.17, 0.05, 5.334], [8.631, 1.666, 6.286], [7.019, 7.156, 10.759], [2.761, 5.991, 9.56], [9.533, 9.768, 7.836], [9.497, 0.365, 17.884], [4.379, 6.017, 6.073], [10.487, 5.186, 11.378], [1.183, 1.844, 6.912], [4.04, 1.977, 12.473], [8.221, 6.459, 11.526], [7.332, 2.36, 11.477], [5.341, 3.475, 5.814], [5.838, 10.091, 9.158], [9.913, 3.849, 10.629], [3.704, 10.429, 7.589], [3.813, 7.754, 8.042], [5.51, 10.363, 11.722], [10.412, 7.916, 11.449], [9.352, 4.511, 7.479], [2.787, 3.875, 6.176], [9.41, 9.741, 16.654], [4.206, 8.718, 5.696], [8.454, 5.69, 14.617], [9.992, 9.838, 9.409], [7.236, 5.059, 13.698], [7.044, 2.05, 13.067], [7.58, 0.979, 10.63], [7.197, 1.58, 5.536], [7.334, 8.757, 10.848], [3.207, 4.428, 9.243], [9.624, 6.357, 13.635], [8.646, 0.603, 7.529], [3.511, 3.887, 10.71], [1.56, 3.396, 7.123], [2.054, 3.38, 8.668], [2.96, 7.604, 9.384], [5.581, 6.602, 11.161], [0.473, 9.034, 10.408], [4.586, 3.353, 11.756], [3.64, 8.405, 10.684], [7.62, 7.162, 7.835], [9.89, 1.242, 5.293], [4.726, 0.668, 8.619], [6.636, 10.17, 10.556], [2.596, 4.082, 16.277], [8.622, 8.436, 7.832], [0.379, 1.234, 12.16], [7.112, 6.687, 9.24], [3.761, 1.044, 9.874], [4.77, 4.52, 12.864], [9.582, 4.357, 9.075], [0.354, 4.46, 6.844], [1.186, 10.339, 11.288], [4.675, 0.869, 5.359], [4.265, 4.461, 6.528], [0.362, 2.52, 11.104], [3.661, 10.243, 5.964], [1.511, 8.334, 9.373], [8.454, 5.859, 7.25], [8.486, 3.429, 11.244], [5.608, 1.663, 7.696], [9.411, 0.914, 12.708], [6.298, 7.531, 6.948], [3.07, 6.797, 15.999], [6.559, 1.634, 23.704], [7.755, 6.753, 15.559], [5.121, 1.632, 22.179], [6.196, 0.052, 16.581], [10.376, 5.128, 22.174], [6.233, 10.381, 21.892], [9.004, 5.126, 23.643], [3.707, 6.888, 21.699], [10.371, 1.632, 22.176], [4.868, 1.476, 15.402], [5.119, 8.634, 22.184], [3.705, 10.386, 21.696], [7.706, 10.381, 23.277], [8.966, 3.372, 21.691], [1.421, 4.49, 17.794], [7.709, 6.88, 23.277], [7.71, 3.377, 23.275], [10.158, 3.203, 17.796], [2.072, 0.119, 19.3], [3.748, 8.638, 23.656], [9.517, 7.012, 19.291], [1.721, 1.258, 16.44], [8.959, 6.882, 21.692], [4.003, 10.294, 19.481], [8.387, 0.098, 19.631], [1.307, 8.633, 23.704], [10.009, 5.086, 20.013], [2.456, 6.882, 23.281], [9.073, 3.332, 19.591], [6.242, 3.38, 21.883], [10.141, 1.611, 20.016], [6.787, 10.299, 18.549], [5.844, 3.258, 19.375], [0.993, 3.38, 21.884], [6.565, 5.128, 23.704], [0.9, 1.282, 18.375], [4.794, 3.478, 17.742], [5.204, 6.867, 13.875], [2.458, 3.38, 23.278], [10.494, 8.679, 17.123], [3.081, 8.357, 18.593], [0.986, 6.882, 21.891], [5.354, 8.791, 16.12], [0.984, 10.383, 21.89], [4.359, 6.845, 19.392], [2.454, 10.383, 23.28], [9.0, 8.632, 23.647], [5.064, 8.629, 20.091], [3.563, 2.246, 16.736], [3.749, 1.633, 23.653], [3.714, 3.379, 21.695], [3.778, 8.228, 14.733], [6.234, 6.883, 21.893], [1.313, 5.13, 23.704], [10.37, 8.633, 22.176], [5.125, 5.13, 22.18], [7.899, 9.247, 16.535], [5.27, 5.074, 20.066], [0.474, 6.353, 17.907], [8.956, 10.383, 21.69], [2.19, 2.8, 18.554], [4.908, 1.602, 20.064], [6.56, 8.631, 23.707], [4.387, 0.579, 17.652], [2.807, 7.49, 13.12], [1.307, 1.636, 23.705], [7.569, 1.965, 19.895], [1.811, 7.801, 17.22], [2.948, 5.676, 18.426], [3.753, 5.131, 23.649], [8.999, 1.627, 23.649], [5.26, 4.712, 15.444], [8.47, 3.326, 16.648], [6.838, 10.369, 14.464], [7.598, 3.862, 18.257], [3.787, 10.007, 13.463], [5.352, 6.57, 17.674], [6.847, 7.53, 16.897], [5.38, 0.89, 13.569], [4.2, 7.028, 12.154], [1.407, 1.199, 13.416], [7.844, 1.751, 15.956], [9.882, 10.466, 15.242], [1.261, 0.213, 14.975], [9.813, 8.826, 19.995], [7.868, 7.199, 18.44], [2.124, 9.158, 15.555], [8.361, 0.956, 14.262], [4.164, 5.337, 16.755], [9.148, 4.484, 15.46], [3.432, 10.389, 11.479], [5.948, 3.026, 10.951]]}, "structure_after_r2SCAN": {"cell_angstrom": [10.5, 10.5, 29.0], "elements": "Si O O Si Si Si Si O O Si Si O Si O O O O O O Si O O Si O O O O Si O Si O Si O O O O O O Si O O O Si O Si O Si Si O Si O Si Si O O Si O O O O O O O Si O Si O O O O O O O O O Hf Hf Hf O O O Hf O Hf O Hf O Hf Hf Hf O O O Hf O O Hf Hf O O Hf Hf O O O Hf O O Hf O O Hf O O O O O Hf Hf O O Hf O O Hf O O Hf Hf O O O O O O O O O O O Hf O O O O Ga O O O O Ga Sn Ga O O O Ga O O O Ga Ga O Sn O", "tags": "000110000011010101110110011001011111011101001111100011011110010010101010121212222212222122112112112121211122111211212122112212222111211211211122111111111111111111111", "positions_angstrom": [[0.76, 0.581, 5.986], [4.452, 4.374, 8.152], [8.65, 3.185, 6.876], [5.731, 5.346, 13.989], [9.806, 6.53, 11.991], [4.683, 7.5, 6.686], [5.706, 1.906, 6.079], [0.191, 9.733, 6.693], [2.17, 0.05, 5.334], [8.631, 1.666, 6.286], [7.076, 7.2, 10.745], [2.775, 5.993, 9.562], [9.533, 9.768, 7.836], [9.554, 0.474, 17.83], [4.379, 6.017, 6.073], [10.544, 5.212, 11.345], [1.183, 1.844, 6.912], [4.122, 2.009, 12.451], [8.291, 6.498, 11.482], [7.374, 2.399, 11.446], [5.341, 3.475, 5.814], [5.849, 10.101, 9.144], [9.957, 3.868, 10.62], [3.704, 10.429, 7.589], [3.813, 7.754, 8.042], [5.561, 10.362, 11.704], [10.469, 7.95, 11.438], [9.352, 4.511, 7.479], [2.787, 3.875, 6.176], [9.479, 9.828, 16.63], [4.206, 8.718, 5.696], [8.514, 5.731, 14.573], [10.016, 9.854, 9.395], [7.295, 5.117, 13.646], [7.104, 2.084, 13.031], [7.603, 1.021, 10.589], [7.197, 1.58, 5.536], [7.411, 8.798, 10.79], [3.212, 4.429, 9.246], [9.689, 6.391, 13.598], [8.646, 0.603, 7.529], [3.543, 3.889, 10.702], [1.56, 3.396, 7.123], [2.054, 3.38, 8.668], [2.972, 7.608, 9.389], [5.637, 6.68, 11.17], [0.512, 9.058, 10.385], [4.64, 3.394, 11.745], [3.652, 8.436, 10.666], [7.62, 7.162, 7.835], [9.89, 1.242, 5.293], [4.726, 0.668, 8.619], [6.676, 10.198, 10.527], [2.671, 4.158, 16.225], [8.622, 8.436, 7.832], [0.437, 1.256, 12.12], [7.121, 6.686, 9.237], [3.775, 1.048, 9.876], [4.827, 4.575, 12.836], [9.582, 4.357, 9.075], [0.354, 4.46, 6.844], [1.234, 10.362, 11.241], [4.675, 0.869, 5.359], [4.265, 4.461, 6.528], [0.413, 2.542, 11.069], [3.661, 10.243, 5.964], [1.525, 8.334, 9.347], [8.454, 5.859, 7.25], [8.544, 3.453, 11.257], [5.608, 1.663, 7.696], [9.475, 0.924, 12.666], [6.298, 7.531, 6.948], [3.158, 6.872, 15.983], [6.592, 1.764, 23.648], [7.828, 6.804, 15.514], [5.154, 1.763, 22.122], [6.269, 0.134, 16.548], [10.409, 5.258, 22.118], [6.266, 10.512, 21.835], [9.036, 5.257, 23.586], [3.74, 7.018, 21.643], [10.404, 1.762, 22.119], [4.956, 1.558, 15.348], [5.151, 8.764, 22.128], [3.738, 10.516, 21.64], [7.739, 10.511, 23.22], [8.998, 3.503, 21.635], [1.506, 4.583, 17.74], [7.742, 7.011, 23.22], [7.742, 3.508, 23.218], [10.223, 3.306, 17.731], [2.125, 0.219, 19.229], [3.78, 8.768, 23.6], [9.593, 7.12, 19.254], [1.793, 1.343, 16.381], [8.992, 7.013, 21.635], [4.052, 10.412, 19.44], [8.45, 0.214, 19.587], [1.34, 8.763, 23.647], [10.068, 5.197, 19.963], [2.489, 7.013, 23.224], [9.131, 3.449, 19.535], [6.275, 3.511, 21.827], [10.2, 1.736, 19.954], [6.858, 10.398, 18.496], [5.906, 3.369, 19.342], [1.025, 3.51, 21.827], [6.597, 5.259, 23.648], [0.961, 1.389, 18.317], [4.857, 3.567, 17.702], [5.272, 6.927, 13.852], [2.491, 3.51, 23.221], [10.572, 8.785, 17.119], [3.126, 8.449, 18.571], [1.018, 7.012, 21.834], [5.42, 8.879, 16.062], [1.016, 10.514, 21.834], [4.427, 6.963, 19.357], [2.487, 10.514, 23.224], [9.032, 8.763, 23.59], [5.125, 8.752, 20.032], [3.642, 2.33, 16.675], [3.782, 1.763, 23.596], [3.747, 3.509, 21.639], [3.851, 8.288, 14.732], [6.267, 7.014, 21.836], [1.345, 5.26, 23.647], [10.403, 8.763, 22.12], [5.158, 5.26, 22.123], [7.977, 9.311, 16.498], [5.331, 5.193, 20.014], [0.554, 6.443, 17.874], [8.988, 10.513, 21.633], [2.254, 2.895, 18.498], [4.952, 1.722, 20.001], [6.592, 8.762, 23.65], [4.461, 0.673, 17.599], [2.861, 7.539, 13.11], [1.34, 1.766, 23.649], [7.628, 2.079, 19.849], [1.879, 7.881, 17.192], [3.028, 5.768, 18.38], [3.786, 5.262, 23.592], [9.032, 1.758, 23.593], [5.336, 4.78, 15.417], [8.546, 3.379, 16.604], [6.92, 10.402, 14.417], [7.653, 3.943, 18.184], [3.846, 10.058, 13.454], [5.435, 6.675, 17.635], [6.931, 7.597, 16.854], [5.459, 0.919, 13.537], [4.253, 7.074, 12.158], [1.484, 1.221, 13.357], [7.911, 1.805, 15.903], [9.956, 10.534, 15.207], [1.334, 0.272, 14.944], [9.84, 8.953, 19.936], [7.959, 7.27, 18.385], [2.194, 9.225, 15.528], [8.438, 0.986, 14.23], [4.26, 5.411, 16.749], [9.212, 4.514, 15.387], [3.475, 10.407, 11.484], [5.998, 3.082, 10.921]]}, "run_times": ["melt and quench of 2 cells with the learned potential PET-MAD, 64 runs (165 atoms): 4,170 to 7,216 s each on 4 vCPUs (AMD EPYC).", "r²SCAN relaxation, 128 runs (165 atoms): 129 to 1,462 s each on 16 vCPUs (AMD EPYC, Intel Xeon).", "HSE06 single point, 4 runs (165 atoms): 573 to 1,313 s each on 16 vCPUs (AMD EPYC, Intel Xeon)."]}